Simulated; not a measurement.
{"formula": "WMoTe2Se2", "space_group": "P-6m2", "property": "electric field gradients and quadrupole couplings", "method": {"name": "r²SCAN+rVV10", "program": "dft", "known_error": "In our tests on 74 crystals, 83 quadrupole couplings of various elements lay typically 10% from the measured ones, and within 25% four times in five, though small ones can be far off."}, "notes": ["The gradients are for atoms at rest. Vzz is the tensor's principal value of largest size. A coupling is the size of eQVzz/h, for the isotope's tabulated quadrupole moment Q (Stone, IAEA, INDC(NDS)-0833, 2021).", "Spin–orbit coupling is left out, which can move the gradients at and beside W and Te. In our tests it moved some heavy elements' by next to nothing, and Bi's in Bi₂Se₃ by over half.", "We haven't compared a gradient at W with measurement, so the known error doesn't cover it.", "The remaining notes are on the crystal's structure and ground state.", "Without spin–orbit coupling, a narrow gap in r²SCAN+rVV10 of a compound of Sb, Te, Hg or Tl can be too wide as well as too narrow.", "With spin–orbit coupling a gap in r²SCAN+rVV10 is usually too narrow, so it needn't be nearer the real one than the gap without."], "structure": {"cell": {"a": 3.412, "c": 13.708}, "sites": [["W", "1a", 0, 0, 0], ["Mo", "1d", "1/3", "2/3", 0.5], ["Te", "2g", 0, 0, 0.3655], ["Se", "2h", "1/3", "2/3", 0.1187]], "relaxed_in": "r²SCAN+rVV10", "starting_structure": "a calculated one from the Alexandria database"}, "values": {"sites": {"W": {"Vzz_1e21_V_per_m2": -20.3, "asymmetry": 0.0}, "Mo": {"Vzz_1e21_V_per_m2": -4.41, "asymmetry": 0.0, "Vzz_axis": "along c", "isotope": "95Mo", "quadrupole_coupling_size_MHz": 2.35, "highest_NQR_line_MHz": 0.704}, "Te": {"Vzz_1e21_V_per_m2": -19.6, "asymmetry": 0.0}, "Se": {"Vzz_1e21_V_per_m2": -10.0, "asymmetry": 0.0}}}, "ground_state": {"method": "r²SCAN+rVV10", "program": "dft", "energy_above_hull_meV_per_atom": 35, "magnetic_order": "none"}, "notes_on_the_results": {"notes": ["By Löwdin's projections, Mo's d orbitals hold 5.51 electrons, and dxy + dx²−y² − (dxz + dyz)/2 − dz² is +0.05, with z along the axis of Vzz. These counts move charge from anions to cations, so they compare only between sites with like neighbours, and to about 0.03 electron. A positive imbalance makes Vzz more positive, but uneven p orbitals, which aren't counted, often outweigh it."]}, "run_times": {"this_property": ["r²SCAN+rVV10 single point with electric field gradients (6 atoms, 363 k-points): 11 s on 4 vCPUs (AMD EPYC).", "r²SCAN+rVV10 single point (6 atoms, 363 k-points): 15 s on 4 vCPUs (AMD EPYC).", "Together these used 1.7 vCPU-minutes."]}}